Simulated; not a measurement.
{"formula": "K3IBr6", "space_group": "P2_1/c", "property": "Bader charges", "method": {"name": "r²SCAN+rVV10, with Bader's analysis of the density", "program": "our DFT code", "known_error": "In our tests on over 100 crystals, our DFT code's and VASP's mean charges of an element differed by 0.01 e in the median, and by about 0.3 e at most, in perchlorates, where our DFT code's match a calculation with all the electrons."}, "notes": ["Sites are numbered by element in the order of the structure's list, and are given only where an element's atoms differ by 0.05 e or more.", "A Bader charge is not an oxidation state: in a salt it's usually smaller, and in an alloy it also counts how the atoms share the space.", "Our own script averages the atoms' charges, and gives any maximum of the density on a bond between two like atoms of a non-metal or metalloid to those atoms.", "The values leave out spin–orbit coupling.", "The remaining notes are on the crystal's structure and ground state.", "The gap of a halide in r²SCAN+rVV10 is typically 25 to 35% too narrow, by our tests.", "With spin–orbit coupling a gap in r²SCAN+rVV10 is usually too narrow, so it needn't be nearer the real one than the gap without."], "structure": {"cell": {"a": 5.067, "b": 8.655, "c": 16.903, "beta": 102.72}, "sites": [["K", "2a", 0, 0, 0], ["K", "4e", 0.1641, 0.1819, 0.7217], ["I", "2d", 0.5, 0, 0.5], ["Br", "4e", 0.0796, 0.1427, 0.3994], ["Br", "4e", 0.2788, 0.539, 0.6905], ["Br", "4e", 0.417, 0.7298, 0.4167]], "relaxed_in": "r²SCAN+rVV10", "starting_structure": "a calculated one from the Alexandria database"}, "values": {"mean_charges_e": {"K": 0.85, "I": 0.77, "Br": -0.56}, "charges_of_unlike_sites_e": {"Br1": -0.44, "Br2": -0.77, "Br3": -0.46}, "mean_basin_volumes_Å3": {"K": 22.7, "I": 31.4, "Br": 42.7}}, "ground_state": {"method": "r²SCAN+rVV10", "program": "our DFT code", "energy_above_hull_meV_per_atom": 48, "magnetic_order": "none"}, "run_times": {"this_property": ["Our DFT code, r²SCAN+rVV10 single point with Bader charges (20 atoms, 60 k-points): 16 s on 16 vCPUs (Intel Xeon)."]}}